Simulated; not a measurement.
{"formula": "RbNdSe2", "space_group": "R-3m", "property": "relaxed structure and formation energy", "method": {"name": "r²SCAN+rVV10", "program": "our DFT code", "known_error": "On compounds with a large volume per atom in our tests, it missed measured formation enthalpies by 0.06 eV per atom and volumes by 1.7% on average. Its competing phases and elements may have used one too. Put on one zero, their energies agreed within 0.13 meV per atom in nine of ten, but about one magnetic run in fifty ended in another state."}, "notes": ["A learned potential took the relaxation's first steps, and DFT finished it. No distortion of lower symmetry was looked for, except any that an order of spins or orbitals brings, so the crystal may be unstable against one.", "The hull is built from a list of measured and predicted phases of these elements, in the same method. Most of those were relaxed by a learned potential and then loosely by DFT, which in a few left the potential's cell as it was.", "The formation energy is relative to bcc Rb, double hcp Nd and trigonal Se.", "Our list of phases has no other structure of this formula, so none was compared.", "Nd is calculated as trivalent, with its 4f electrons held in the core, so their moment and levels are left out. Its PAW file is pslibrary's, regenerated with an added f projector that was set by agreement with VASP.", "Holding 4f in the core leaves false steps in formation energy from one lanthanide to the next. The energy above the hull mostly cancels these steps. A frozen 4f shell overstates the lanthanides' contraction. In our r²SCAN tests against measured cells, insulators' volumes were typically 2% too large with Pr or Nd and 1 to 2% too small with Dy to Tm, against 0.5% too large with Y, La or Lu.", "The gap in r²SCAN+rVV10 is usually too narrow, but the 4f levels that are left out, above all Pr's and Tb's, can really lie inside a wide gap, and make the real one narrower still."], "values": {"formation_energy_eV_per_atom": -2.024, "energy_above_hull_meV_per_atom": 0, "band_gap_eV": 2.17, "gap_is_direct": false, "least_direct_gap_eV": 2.72, "density_g_per_cm3": 5.0, "volume_Å3_per_atom": 32.19, "magnetic_order_without_4f_moments": "none", "dimensions_of_bonding": 3, "is_polar": false, "nearest_neighbours_Å": {"Nd–Se": 2.98, "Rb–Se": 3.43}, "neighbours": {"Rb": "6 Se at 3.43 Å [RbSe₆ octahedron, angles 78 to 102°]", "Nd": "6 Se at 2.98 Å [NdSe₆ octahedron, angles 87 to 93°]", "Se": "3 Nd at 2.98 Å and 3 Rb at 3.43 Å"}, "lowest_mixture_of_other_formulas": [{"formula": "Nd2Se3", "space_group": "Pnma", "share_of_atoms": 0.625, "formation_energy_eV_per_atom": -2.229, "structure_is_by_analogy": true}, {"formula": "Rb2Se", "space_group": "Pnma", "share_of_atoms": 0.375, "formation_energy_eV_per_atom": -1.264, "structure_is_by_analogy": true}], "energy_above_that_mixture_meV_per_atom": -157}, "measured": ["Measured at 153 K: a = 4.323 Å and c = 23.670 Å (Deng et al., Inorganic Chemistry, 2002; COD 4318772). The relaxed volume is 0.8% larger. In the measured cell, the relaxed fractional coordinates put every atom within 0.02 Å of its measured place.", "Measured: volume 31.93 Å³/atom (153 K, diffraction)."], "structure": {"cell": {"a": 4.335, "c": 23.738}, "sites": [["Rb", "3a", 0, 0, 0], ["Nd", "3b", 0, 0, 0.5], ["Se", "6c", 0, 0, 0.2346]], "relaxed_in": "r²SCAN+rVV10", "before_relaxation": {"source": "a measured one from the Crystallography Open Database", "space_group": "R-3m", "cell": {"a": 4.323, "c": 23.67}, "sites": [["Rb", "3a", 0, 0, 0], ["Nd", "3b", 0, 0, 0.5], ["Se", "6c", 0, 0, 0.2338]]}}, "notes_on_the_results": {"notes": ["Through its 6 Se, Nd shares edges with 6 Nd. That count leaves out Rb.", "The Rb₂Se in the mixture lies 3 meV per atom below a measured form, which is in space group Fm-3m (COD 1535077).", "The relaxed crystal is itself among the listed phases, one from the Materials Project, and the Materials Project or the COD lists a sample in its space group.", "No moments survive from a start with parallel spins.", "The band gap is indirect, from Γ to the zone-boundary point k = (0, 0.5, 1). The least direct gap lies at the zone-boundary point k = (0, 0.5, 1). Here k is in the reciprocal axes of the conventional cell."]}, "run_times": {"relaxation_and_ground_state": ["Our DFT code, r²SCAN+rVV10 single point, 2 runs (4 atoms): 7 s (81 k-points, spin-polarised) and 8 s (338 k-points) on 4 vCPUs (AMD EPYC).", "Our DFT code, r²SCAN+rVV10 relaxation (4 atoms, 81 k-points, 5 steps): 8 s on 4 vCPUs (AMD EPYC).", "Our DFT code, r²SCAN+rVV10 single point with band energies, 2 runs (4 atoms, 81 k-points): 5 s (bands at 8 k-points) and 7 s (bands at 51 k-points) on 4 vCPUs (AMD EPYC).", "Together these used 2.3 vCPU-minutes."]}}